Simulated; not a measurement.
{"formula": "Zr5Si3", "space_group": "P6_3/mcm", "property": "sound speeds, the Debye temperature, and rough estimates of the thermal conductivity", "method": {"name": "Christoffel's equation for sound, starting from the crystal as relaxed in rVV10", "program": "VASP 6.6.1", "run_in": "rVV10", "by_quantity": ["Debye temperature, longitudinal speed of sound, transverse speed of sound: rVV10, from the elastic constants"], "in_general": "The elastic constants, from strained cells in the ground state's own method, give the speeds and the Debye temperature. Cahill's model gives the conductivity of a glass, and Slack's formula a rough one for the crystal, with no scattering calculated and the anharmonicity guessed from Poisson's ratio. In our test on 51 measured crystals, with r²SCAN's elastic constants, Slack's was typically off by a factor of 2.6, either way. The ground state's own program gives the stresses. Our own scripts fit the elastic constants to them, and apply the published formulas."}, "values": {"longitudinal_sound_speed_of_a_polycrystal_in_km/s": 6.41, "shear_sound_speed_of_a_polycrystal_in_km/s": 3.76, "Debye_mean_of_the_sound_speeds_in_km/s": 4.17, "highest_sound_speed_in_any_direction_in_km/s": 6.66, "lowest_sound_speed_in_any_direction_in_km/s": 3.58, "acoustic_impedance_of_a_polycrystal_in_MRayl": 36.8, "Debye_temperature_from_the_elastic_constants_in_K": 461, "least_lattice_thermal_conductivity_at_300_K_by_Cahill's_model_in_W/(m_K)": 0.93, "lattice_thermal_conductivity_at_300_K_by_Slack's_formula_in_W/(m_K)": null}, "structure": {"cell": {"a": 8.023, "c": 5.609}, "sites": [["Zr", "4d", "1/3", "2/3", 0], ["Zr", "6g", 0.2534, 0, 0.25], ["Si", "6g", 0.6104, 0, 0.25]], "relaxed_in": "rVV10", "starting_structure": "a measured one from the Crystallography Open Database"}, "notes_on_the_results": {"notes": ["Sound, from the elastic constants by VASP's rVV10: in a polycrystal 6.41 km/s lengthwise and 3.76 in shear, from a bulk modulus of 127 GPa, a shear modulus of 81.4 GPa and a density of 5.74 g/cm³. Its acoustic impedance is 36.8 MRayl.", "The three waves' speeds in km/s are 6.66, 3.77 and 3.58 along a; 6.42, 3.58 and 3.58 along c. Over all directions they range from 3.58 to 6.66.", "Debye temperature: 461 K, from a mean speed of 4.17 km/s, which is over the single crystal's directions and weights the slowest waves most.", "Cahill's model gives 0.93 W/(m K) at 300 K for the conductivity that its lattice would have as a glass, which is roughly the least that it could have.", "In rVV10 it is a metal, whose electrons carry and scatter heat, so Slack's estimate is left out."]}, "run_times": {"this_calculation": ["The learned potential PET-OMat, finite-difference Hessian to precondition DFT's relaxation, 4 runs (16 atoms): 8 to 10 s each on 4 vCPUs (Intel Xeon), summing to 37 s.", "VASP, rVV10 relaxation in a fixed cell for the elastic constants, 4 runs (16 atoms, 490 k-points): from 6.0 min (3 steps) to 23 min (4 steps) on 32 vCPUs, summing to 59 min.", "Together these used 32 vCPU-hours."]}}